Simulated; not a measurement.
{"subject": "Segregation of P in place of Al to the Σ5 (310)[001] symmetric tilt boundary of NiAl (CsCl type)", "series": ["Guests in place of Al at the Σ5 (310)[001] symmetric tilt boundary of NiAl (CsCl type), in which the guest changes", "P in place of Al at the grain boundaries of NiAl (CsCl type), in which the boundary changes"], "method": "Plane-wave PAW r²SCAN, at a cutoff of 480 eV, with no spin–orbit coupling, zero-point energy or entropy. The periodic cell has 168 sites and one guest for every 0.78 nm² of the boundary, 8.6 Å from its images. Its size is fixed, and its second boundary, whose atoms are held, is 13.1 Å away. The learned potential PET-MAD proposed forms at the boundary from 34 starts. r²SCAN relaxed 4 of those forms, mostly the likeliest to be lowest. The perfect crystal, in a cell of 128 sites, was searched likewise. Throughout, the perfect crystal included, the guest replaces one Al atom. It may prefer another sort of site, which isn't compared here. A guest beside a vacancy wasn't tried, and a large one may lie lower there. Relaxations ran to 0.015 eV/Å, looser than the program's default, on 5 k-points with a Gaussian smearing of 0.25 eV. Each energy is a single point on 28 k-points, at a smearing of 0.15 eV, with a search for lower electronic states, extrapolated to no smearing. In those the program solves a few k-points and interpolates to the rest, which isn't its default, and the search's trials take a coarser mesh. The other cells' meshes are about as dense. The other methods are such single points on r²SCAN's lowest structures, scaled to their own volume of NiAl: PBEsol (360 eV, lengths × 0.9993) and RPBE (360 eV, lengths × 1.0186). Neighbours are an element's atoms up to 1.25 times as far as its nearest. A Bader charge is left out where the program warned that the basins are ill-defined. A segregation energy is a form's energy less that of the guest's lowest form in the perfect crystal, so a negative one means that the boundary binds it. Whether the guest would dissolve or precipitate isn't tested.", "known_errors": "In our tests on 6 cases in conducting compounds, twice the area moved the lowest segregation energy by 0.03 eV on average (3% of the mean size, and at most 0.05 eV), and the change in the work of separation by 0.02 eV on average (2% of the mean size, and at most 0.03 eV). Harder searches on other potentials found a form over 0.05 eV lower, in the bulk or at the boundary, in 1 of 20 random cases, and on the faces in 1 of 20. The wider cells were of NiAl, RuAl and TiN, the searches were in those, ZrN and TaN, and neither had a silicide or an antisite.", "lab_check": "Too few measurements could be compared to pass or fail our segregation energies in conducting compounds. Against the only one, a loosely measured free energy in NiAl, r²SCAN bound the guest too strongly, by 438% of the measured size.", "clean_boundary": {"method": "r²SCAN", "crystal": "CsCl type", "sigma": 5, "disorientation_deg": 36.87, "energy_J_m2": 1.22, "excess_volume_A": 0.39, "work_of_separation_J_m2": 3.52, "roomiest_hole_radius_A": 2.18, "roomiest_hole_radius_in_the_bulk_A": 1.6, "repeat_in_coincidence_cells": 1, "found_by": "A search of 664 trials on interatomic potentials, ranked by the learned PET-MAD, varied the grains' slide, the boundary's number of atoms and its repeat, at the crystal's composition. r²SCAN relaxed the lowest candidates, and this is the lowest of those that ended soundly, or the simplest that ties with it."}, "in_the_perfect_crystal": [{"form": "in place of Al", "r²SCAN": {"site_without_the_guest": {"neighbours": "8 Ni at a mean 2.48 Å and 6 Al at a mean 2.86 Å", "Voronoi_volume_A3": 11.7}, "guest_to_neighbours_A": {"Ni": [2.36, 2.36, 2.36, 2.36, 2.36, 2.36, 2.36, 2.36], "Al": [2.93, 2.93, 2.93, 2.93, 2.93, 2.93]}, "guest_Voronoi_volume_A3": 10.6, "largest_move_of_the_host_A": 0.12, "guest_Bader_charge_e": -0.57}}], "at_the_boundary": [{"form": "in place of Al, 1.3 Å from the plane", "such_places_per_nm2": 7.71, "r²SCAN": {"site_without_the_guest": {"neighbours": "6 Ni at a mean 2.48 Å and 6 Al at a mean 2.79 Å", "Voronoi_volume_A3": 12.9}, "guest_to_neighbours_A": {"Ni": [2.24, 2.24, 2.35, 2.35, 2.56, 2.57], "Al": [2.43, 2.76, 2.82, 2.9, 2.91]}, "guest_Voronoi_volume_A3": 11.9, "largest_move_of_the_host_A": 0.18, "segregation_energy_eV": -0.84}}, {"form": "in place of Al, 2.9 Å from the plane (the tightest site)", "such_places_per_nm2": 7.71, "r²SCAN": {"site_without_the_guest": {"neighbours": "8 Ni at a mean 2.45 Å and 6 Al at a mean 2.90 Å", "Voronoi_volume_A3": 11.5}, "guest_to_neighbours_A": {"Ni": [2.27, 2.27, 2.31, 2.31, 2.33, 2.33, 2.34, 2.34], "Al": [2.85, 2.91, 2.91, 2.94, 3.02, 3.18]}, "guest_Voronoi_volume_A3": 10.1, "largest_move_of_the_host_A": 0.19, "segregation_energy_eV": -0.45}}, {"form": "off its site, 0.3 Å from the plane, with one Al site left empty 1.7 Å away", "such_places_per_nm2": 7.71, "r²SCAN": {"site_without_the_guest": {"neighbours": "8 Ni at a mean 2.51 Å and 5 Al at a mean 2.89 Å", "Voronoi_volume_A3": 12.5}, "guest_off_that_site_A": 1.72, "guest_to_neighbours_A": {"Ni": [2.17, 2.17, 2.25, 2.25, 2.29, 2.29], "Al": [2.49, 3.04]}, "guest_Voronoi_volume_A3": 12.0, "largest_move_of_the_host_A": 0.26, "segregation_energy_eV": -0.29}}, {"form": "in place of Al, on the plane (the roomiest site)", "such_places_per_nm2": 3.86, "r²SCAN": {"site_without_the_guest": {"neighbours": "8 Ni at a mean 2.59 Å and 6 Al at a mean 2.96 Å", "Voronoi_volume_A3": 13.8}, "guest_to_neighbours_A": {"Ni": [2.41, 2.42, 2.42, 2.42, 2.44, 2.46, 2.47, 2.48], "Al": [2.91, 2.92, 3.09, 3.09, 3.21, 3.21]}, "guest_Voronoi_volume_A3": 12.3, "largest_move_of_the_host_A": 0.22, "segregation_energy_eV": 0.14}}], "lowest_form": {"segregation_energy_eV": {"r²SCAN": -0.84, "PBEsol": -0.72, "RPBE": -0.77}, "agreement": "The methods agree on the sign. In r²SCAN, PBEsol and RPBE the boundary binds the guest. They span 0.12 eV, or 14% of the largest."}, "cohesion": {"method": "The cell is parted at the weakest cut that was found for the clean boundary (others may be as weak) by 13 Å of vacuum, with a dipole correction, and relaxed. The change in the work of separation is the guest's energy on the faces less that in its lowest form at the boundary (Rice and Wang's measure), so a positive one strengthens it and a negative one embrittles it. This is ideal brittle parting, with no plasticity, and it matters only as far as the guest gathers there. r²SCAN relaxed 4 of the potential's forms on the faces.", "lab_check": "Too few measurements could be compared to pass or fail our changes to cohesion in conducting compounds. r²SCAN had the right sign for 0 of 2 guests that mechanical tests find to strengthen NiAl's boundaries, or for 2 of 2 with the guest left where the cut finds it. No other compound was checked.", "doubts": ["Some of these results are doubtful; see the notes after them."], "with_the_guest_in_its_lowest_form_on_or_just_under_either_face": {"form": "0.6 Å beyond the outermost plane of a face that ends in Al and Ni, with one Al site left empty 2.8 Å away", "r²SCAN": {"site_without_the_guest": {"neighbours": "4 Ni at a mean 2.41 Å and 4 Al at a mean 2.88 Å"}, "guest_off_that_site_A": 2.76, "guest_to_neighbours_A": {"Ni": [2.19, 2.19, 2.24, 2.24], "Al": [2.59]}, "largest_move_of_the_host_A": 0.1, "guest_Bader_charge_e": -0.55, "change_in_work_function_eV": 0.26, "segregation_energy_eV": -2.19}, "change_in_work_of_separation_eV_per_guest": {"r²SCAN": -1.35, "PBEsol": -1.11, "RPBE": -1.3}, "at_this_coverage": {"r²SCAN": {"J_m2": -0.28, "percent_of_the_clean_work": -7.9}}, "agreement": "The methods agree on the sign. In r²SCAN, PBEsol and RPBE it lowers the work of separation of the boundary. They span 0.24 eV, or 18% of the largest."}, "with_the_guest_left_where_that_cut_finds_it": {"form": "in place of Al, 0.9 Å beneath the outermost plane of a face that ends in Ni, though open to the vacuum", "r²SCAN": {"site_without_the_guest": {"neighbours": "6 Ni at a mean 2.46 Å and 4 Al at a mean 2.87 Å"}, "guest_to_neighbours_A": {"Ni": [2.2, 2.2, 2.25, 2.26, 2.4, 2.4], "Al": [2.81, 2.92, 2.92, 2.93]}, "largest_move_of_the_host_A": 0.24, "guest_Bader_charge_e": -0.5, "change_in_work_function_eV": 0.06, "segregation_energy_eV": -1.53}, "change_in_work_of_separation_eV_per_guest": {"r²SCAN": -0.7, "PBEsol": -0.66, "RPBE": -0.65}, "at_this_coverage": {"r²SCAN": {"J_m2": -0.14, "percent_of_the_clean_work": -4.1}}, "agreement": "The methods agree on the sign. In r²SCAN, PBEsol and RPBE it lowers the work of this parting, which isn't the easiest. They span 0.05 eV, or 7% of the largest."}, "notes_on_the_results": {"doubts": ["In r²SCAN, on the faces, the cell without the guest is magnetic, which may be an artefact."]}}, "structure": {"about": "The lowest form at the boundary, relaxed in r²SCAN, in Å, from the guest outwards. The boundary is normal to z.", "cell": [[8.591, 0.0, 0.0], [0.0, 9.056, 0.0], [0.0, 0.0, 26.144]], "atoms": "P 0.00 0.00 0.00; Ni -1.35 0.92 -1.54; Ni 1.35 0.92 -1.54; Ni 1.36 -1.78 -0.70; Ni -1.37 -1.78 -0.70; Al 0.00 -0.08 2.43; Ni 1.46 1.69 1.26; Ni -1.46 1.69 1.26; Al 0.00 -0.91 -2.61; Al 0.00 2.77 -0.52; Al 2.90 -0.01 0.03; Al -2.91 -0.01 0.03; Al 0.00 -2.78 1.33; Al 2.88 -0.05 2.55; Al -2.88 -0.05 2.55; Al 0.00 1.81 -3.42; Al 2.85 -0.90 -2.56; Al -2.86 -0.90 -2.56; Al 0.00 -3.61 -1.64; Al 2.87 2.73 -0.56; Al -2.87 2.73 -0.56; Ni 1.41 -1.90 3.27; Ni -1.41 -1.90 3.27; Al 0.00 2.66 3.12; Al 2.87 -2.69 1.28; Al -2.87 -2.69 1.28; Ni 1.40 0.88 4.19; Ni -1.40 0.88 4.19; Ni 1.42 3.60 -2.43; Ni -1.43 3.60 -2.43; Ni 1.43 -2.71 -3.45; Ni 1.42 0.01 -4.39; Ni -1.43 -2.71 -3.45; Ni -1.43 0.01 -4.39; Ni 1.44 -4.45 0.09; Ni -1.45 -4.44 0.09; Ni 4.29 0.94 -1.67; Ni 4.29 -1.85 -0.74; Al 2.84 1.81 -3.41; Ni 4.29 1.69 1.29; Al -2.84 1.81 -3.41; Al 2.85 -3.60 -1.64; Al -2.85 -3.60 -1.64; Al 2.87 2.65 3.14; Al -2.87 2.65 3.14; Al 0.00 -0.95 5.11; Ni 1.45 4.50 2.45; Ni -1.45 4.51 2.45; Al 0.00 -3.69 4.18; Al 0.00 -1.82 -5.27; Ni 4.29 -1.92 3.30; Al 2.86 -0.95 5.13; Al -2.86 -0.95 5.13; Ni 1.43 2.70 -5.23; Ni -1.44 2.70 -5.23; Ni 4.29 0.89 4.25; Ni 4.29 3.60 -2.45; Ni 4.29 0.03 -4.37; Ni 4.29 -2.72 -3.44; Ni 4.29 -4.45 0.09; Al 0.00 4.50 -4.30; Al 0.00 1.77 6.00; Al 2.86 -1.82 -5.25; Al -2.87 -1.82 -5.25; Al 2.86 -3.68 4.19; Al 0.00 0.91 -6.20; Al -2.86 -3.68 4.19; Ni 1.43 3.54 5.00; Ni -1.43 3.54 5.00; Ni 4.29 4.52 2.45; Ni 1.42 -2.77 5.99; Ni -1.43 -2.77 5.99; Al 2.86 4.50 -4.29; Al -2.86 4.50 -4.29; Al 2.85 1.77 6.00; Al -2.85 1.77 6.00; Al 2.86 0.91 -6.19; Al -2.87 0.91 -6.19; Ni 1.42 -0.03 6.95; Ni -1.43 -0.03 6.95; Ni 1.43 -3.66 -6.11; Ni -1.44 -3.66 -6.11; Ni 1.43 -0.92 -7.07; Ni 4.29 2.70 -5.22; Ni -1.44 -0.92 -7.07; Ni 4.29 3.54 5.02; Ni 4.29 -2.78 6.00; Al 0.00 3.58 -7.04; Al 0.00 -1.86 7.81; Ni 4.29 -0.03 6.95; Al 0.00 4.46 6.86; Ni 4.29 -3.66 -6.10; Ni 4.29 -0.91 -7.07; Ni 1.43 2.67 7.80; Ni -1.43 2.67 7.80; Ni 1.43 1.81 -8.05; Ni -1.44 1.81 -8.05; Al 2.86 3.58 -7.04; Al 0.00 -2.74 -7.94; Al -2.87 3.58 -7.04; Al 2.86 -1.86 7.81; Al -2.86 -1.86 7.81; Al 2.86 4.46 6.86; Al -2.86 4.46 6.86; Al 0.00 0.88 8.75; Al 2.86 -2.74 -7.94; Al -2.87 -2.74 -7.94; Al 0.00 -0.02 -8.88; Al 2.86 0.88 8.75; Al -2.87 0.88 8.75; Ni 4.29 2.67 7.80; Ni 4.29 1.81 -8.06; Al 2.86 -0.02 -8.88; Al -2.87 -0.02 -8.88; Ni 1.43 -3.69 8.66; Ni -1.43 -3.69 8.66; Ni 1.43 -0.94 9.62; Ni -1.43 -0.94 9.62; Ni 1.43 4.45 -8.82; Ni -1.44 4.45 -8.82; Ni 1.43 -1.80 -9.78; Ni -1.44 -1.80 -9.78; Al 0.00 3.57 9.60; Al 0.00 2.68 -9.94; Ni 4.29 -3.69 8.66; Ni 4.29 -0.94 9.61; Al 2.86 3.56 9.60; Al -2.87 3.56 9.60; Al 2.86 2.68 -9.94; Al -2.87 2.68 -9.94; Ni 1.43 0.82 -10.62; Ni -1.44 0.82 -10.62; Ni 4.29 4.45 -8.82; Ni 4.29 -1.80 -9.78; Al 0.00 -2.76 10.49; Ni 1.43 1.80 10.61; Ni -1.44 1.80 10.61; Al 0.00 -3.66 -10.52; Al 2.86 -2.76 10.49; Al -2.87 -2.76 10.49; Al 0.00 -0.04 11.43; Ni 4.29 0.82 -10.62; Al 2.86 -3.66 -10.52; Al -2.87 -3.66 -10.52; Ni 4.29 1.80 10.61; Al 2.86 -0.04 11.43; Al -2.87 -0.04 11.43; Al 0.00 -0.98 -11.80; Al 2.86 -0.98 -11.80; Al -2.87 -0.98 -11.80; Ni 1.43 4.45 11.38; Ni -1.44 4.45 11.38; Ni 1.43 3.69 -11.80; Ni -1.44 3.69 -11.80; Ni 1.43 -1.81 12.34; Ni -1.44 -1.81 12.34; Al 0.00 2.68 12.49; Ni 4.29 4.45 11.37; Ni 1.43 0.82 -12.97; Ni -1.44 0.82 -12.97; Ni 4.29 3.69 -11.80; Al 2.86 2.68 12.49; Al -2.87 2.68 12.49; Ni 4.29 -1.81 12.34; Al 0.00 -3.66 -13.07; Ni 4.29 0.82 -12.97; Al 2.86 -3.66 -13.07; Al -2.87 -3.66 -13.07"}, "run_times": ["relaxations with the learned potential PET-MAD, which propose the guest's sites, 3 runs (128 to 168 atoms): 53 to 182 s each on 16 vCPUs (AMD EPYC, Intel Xeon).", "r²SCAN relaxation, 8 runs (128 to 168 atoms): 86 to 373 s each on 8 vCPUs (AMD EPYC).", "r²SCAN single point, with a search for lower electronic states, in the DFT code, 7 runs (128 to 168 atoms): 30 to 102 s each on one H200.", "r²SCAN single point, with a search for lower electronic states, in the DFT code (128 atoms): 319 s on 16 vCPUs (AMD EPYC).", "PBEsol stresses of the perfect crystal, for its lattice, in the DFT code (2 atoms): 5 s on 16 vCPUs (AMD EPYC).", "PBEsol single point, with a search for lower electronic states, in the DFT code, 4 runs (128 to 168 atoms): 17 to 35 s each on one H200.", "PBEsol single point, with a search for lower electronic states, in the DFT code (128 atoms): 56 s on 16 vCPUs (AMD EPYC).", "RPBE stresses of the perfect crystal, for its lattice, in the DFT code (2 atoms): 7 s on 16 vCPUs (AMD EPYC).", "RPBE single point, with a search for lower electronic states, in the DFT code, 5 runs (128 to 168 atoms): 19 to 38 s each on one H200.", "RPBE single point, with a search for lower electronic states, in the DFT code (128 atoms): 88 s on 16 vCPUs (AMD EPYC).", "r²SCAN relaxation, 3 runs (168 atoms): 24 to 29 s each on one H200.", "r²SCAN relaxation, 3 runs (168 atoms): 24 to 37 s each on one H100.", "r²SCAN single point, with a search for lower electronic states, in the DFT code, 2 runs (168 atoms): 107 to 136 s each on one H100.", "PBEsol single point, with a search for lower electronic states, in the DFT code, 2 runs (168 atoms): 30 to 31 s each on one H100.", "RPBE single point, with a search for lower electronic states, in the DFT code (168 atoms): 35 s on one H100."]}